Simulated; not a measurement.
{"formula": "Fe4Ni5Rh2", "space_group": "P-1", "property": "relaxed structure and formation energy", "method": {"name": "r²SCAN", "program": "dft", "known_error": "On magnetic metals in our tests, it missed measured formation enthalpies by 0.08 eV per atom and volumes by 2% on average. Its competing phases and elements may have used any of our builds. Put on one zero, their energies agreed within 0.13 meV per atom in nine of ten, but about one magnetic run in fifty ended in another state."}, "notes": ["A learned potential took the relaxation's first steps, and DFT finished it. No distortion of lower symmetry was looked for, except any that an order of spins or orbitals brings, so the crystal may be unstable against one.", "The hull is built from a list of measured and predicted phases of these elements, in the same method. Most of those were relaxed by a learned potential and then loosely by DFT, which in a few left the potential's cell as it was.", "In our tests the cohesive energies of 22 transition metals missed by 0.4 eV per atom on average, and a compound carries its elements' errors in proportion.", "The states at the Fermi level are averaged over about 0.1 eV.", "A label such as Fe1 counts that element's sites, in the structure's order.", "The formation energy is relative to ferromagnetic bcc Fe, ferromagnetic fcc Ni and fcc Rh.", "Our list of phases has no other structure of this formula, so none was compared.", "r²SCAN puts the magnetic metals Cr, Fe and Co too low in energy beside many of their compounds, so one that has been made can seem unstable, most of all where that element is among its competing phases. In our tests, the formation energies of CoSb, Co₂P, Zr₂Co, HfCo₂, FeGe, FeSi and Cr₃Si lay about 0.1 to 0.2 eV per atom above measured ones, but those of Pt's alloys with Cr or Fe (CrPt₃, FePt, FePt₃ and Fe₃Pt) lay about as far below.", "The calculation leaves out spin–orbit coupling, which is strong on Rh, and can change or remove the moments, and with them the order and any gap.", "r²SCAN can give a metal moments that are too large, or that the real one lacks, and can choose the wrong order."], "values": {"formation_energy_eV_per_atom": -0.075, "energy_above_hull_meV_per_atom": 94, "cohesive_energy_eV_per_atom": 4.88, "band_gap_eV": 0.0, "states_at_fermi_level_per_eV_per_atom": 0.71, "unenhanced_sommerfeld_coefficient_mJ_per_K2_per_mol_of_atoms": 1.67, "density_g_per_cm3": 9.24, "volume_Å3_per_atom": 11.81, "magnetic_order": "ferromagnetic", "kind_of_order_is_decided_in_this_method": true, "net_moment_μB_per_formula_unit": 17.06, "dimensions_of_bonding": 3, "is_polar": false, "nearest_neighbours_Å": {"Fe–Fe": 2.49, "Fe–Ni": 2.49, "Ni–Rh": 2.54}, "neighbours": {"Fe1": "2 Fe at 2.49 and 2.56 Å, 8 Ni at 2.49 to 2.63 Å and 2 Rh at 2.57 and 2.58 Å [cuboctahedron]", "Fe2": "6 Ni at 2.49 to 2.62 Å, 3 Rh (2 at 2.56 and 1 at 2.57 Å) and 3 Fe (1 at 2.56, 1 at 2.60 and 1 at 2.62 Å) [cuboctahedron]", "Ni1": "6 Fe (2 at 2.52, 2 at 2.59 and 2 at 2.63 Å), 2 Ni at 2.53 Å and 4 Rh (2 at 2.56 and 2 at 2.61 Å) [cuboctahedron]", "Ni2": "5 Fe at 2.49 to 2.57 Å, 5 Ni at 2.51 to 2.62 Å and 2 Rh at 2.54 and 2.56 Å [cuboctahedron]", "Ni3": "6 Fe at 2.49 to 2.62 Å, 4 Ni (2 at 2.53, 1 at 2.54 and 1 at 2.57 Å) and 2 Rh at 2.54 and 2.56 Å [cuboctahedron]", "Rh": "6 Ni (2 at 2.54, 3 at 2.56 and 1 at 2.61 Å), 5 Fe (2 at 2.56, 2 at 2.57 and 1 at 2.58 Å) and 1 Rh at 2.65 Å [cuboctahedron]"}, "lowest_mixture_of_other_formulas": [{"formula": "FeNi3", "space_group": "Pm-3m", "share_of_atoms": 0.606, "formation_energy_eV_per_atom": -0.13, "structure_is_from": "the Materials Project"}, {"formula": "Fe9Rh7", "space_group": "Pm-3m", "share_of_atoms": 0.242, "formation_energy_eV_per_atom": -0.226, "structure_is_by_analogy": true}, {"formula": "FeRh", "space_group": "Pm-3m", "share_of_atoms": 0.151, "formation_energy_eV_per_atom": -0.235, "structure_is_from": "the Materials Project"}], "energy_above_that_mixture_meV_per_atom": 94}, "structure": {"cell": {"a": 4.397, "b": 4.434, "c": 6.781, "alpha": 84.44, "beta": 89.84, "gamma": 80.76}, "sites": [["Fe", "2i", 0.1871, 0.9079, 0.3726], ["Fe", "2i", 0.4475, 0.271, 0.9031], ["Ni", "1a", 0, 0, 0], ["Ni", "2i", 0.28, 0.3605, 0.5465], ["Ni", "2i", 0.3608, 0.8256, 0.7267], ["Rh", "2i", 0.0973, 0.4507, 0.187]], "relaxed_in": "r²SCAN", "before_relaxation": {"source": "a calculated one from the Alexandria database", "space_group": "P-1", "cell": {"a": 4.439, "b": 4.453, "c": 6.817, "alpha": 84.17, "beta": 89.75, "gamma": 80.48}, "sites": [["Fe", "2i", 0.1851, 0.9078, 0.3723], ["Fe", "2i", 0.4506, 0.2715, 0.9032], ["Ni", "1a", 0, 0, 0], ["Ni", "2i", 0.2804, 0.3603, 0.5457], ["Ni", "2i", 0.3628, 0.8262, 0.728], ["Rh", "2i", 0.0943, 0.4524, 0.1862]]}}, "run_times": {"relaxation_and_ground_state": ["The learned potential PET-OMat, first guess at the structure, which DFT may not use (11 atoms): 10 s on 4 vCPUs (AMD EPYC).", "r²SCAN single point (11 atoms, 75 k-points, spin-polarised): 20 s on 4 vCPUs (AMD EPYC).", "r²SCAN single point, 41 runs: from 11 s (11 atoms, 360 k-points, light settings) to 2.1 min (22 atoms, 396 k-points, spin-polarised) on 16 vCPUs, summing to 25 min.", "r²SCAN relaxation, 4 runs (spin-polarised): from 43 s (11 atoms, 324 k-points, 6 steps) to 97 s (22 atoms, 168 k-points, 6 steps) on 16 vCPUs (AMD EPYC), summing to 4.7 min.", "r²SCAN single point with band energies, 3 runs (11 atoms, 720 k-points, spin-polarised): from 61 s (bands at 289 k-points) to 75 s (bands at 288 k-points) on 16 vCPUs (AMD EPYC), summing to 3.4 min.", "Together these used 8.9 vCPU-hours."]}}